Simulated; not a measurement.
{"formula": "BaYb2Mo4O16", "space_group": "C2/c", "property": "effective masses", "method": {"name": "r²SCAN without spin–orbit coupling or phonons, as the bare bands' conductivity masses, averaged over each edge's carriers at 300 K", "program": "The DFT code and BoltzTraP2 26.3.1"}, "notes": ["A carrier's mass is the harmonic mean over directions.", "The distance to the next band is the least at one k-point, among the states within 0.1 eV of the edge.", "A density-of-states mass is that of one band with both spins which would hold as many carriers.", "Spin–orbit coupling on its heavy atoms can change the masses markedly.", "The moments are held in their order, which a real crystal may have lost at 300 K. Another order, even of nearly the same energy, can halve or double a heavy mass.", "Values are capped at 50 mₑ. A heavier mass is only rough, and the interpolation's noise can make it far too light.", "Coordinates of k are in the reciprocal axes of the conventional cell.", "The remaining notes are on the crystal's structure and ground state.", "r²SCAN binds trivalent Yb too weakly, by about 0.6 eV for each Yb atom beyond its usual error, and divalent YbCl₂ by 0.4, in our tests against measurement. It also puts Yb's filled 4f levels too high, which narrows the gap of a compound of divalent Yb or closes it.", "Beside the open 4f shell of trivalent Ce, Eu or Yb, the gap in r²SCAN usually opens at the 4f levels, and was 4 to 8 times too narrow in our tests on five oxides.", "r²SCAN can choose the wrong magnetic order, or give one to a crystal that really has none."], "caution": "Some of these results are doubtful; see the notes after them.", "structure": {"cell": {"a": 5.176, "b": 12.404, "c": 19.486, "beta": 92.09}, "sites": [["Ba", "4e", 0, 0.0328, 0.25], ["Yb", "8f", 0.0028, 0.1482, 0.4689], ["Mo", "8f", 0.0016, 0.2567, 0.8548], ["Mo", "8f", 0.0142, 0.4415, 0.0897], ["O", "8f", 0.1237, 0.418, 0.3331], ["O", "8f", 0.1341, 0.1346, 0.8296], ["O", "8f", 0.165, 0.3292, 0.0432], ["O", "8f", 0.1774, 0.2368, 0.5657], ["O", "8f", 0.2058, 0.302, 0.7099], ["O", "8f", 0.2289, 0.4485, 0.6013], ["O", "8f", 0.2353, 0.1505, 0.1305], ["O", "8f", 0.2422, 0.0167, 0.5337]], "relaxed_in": "r²SCAN", "starting_structure": "a calculated one from the Materials Project"}, "values": {"electron_mass_mₑ": "over 50", "electron_masses_by_direction_mₑ": {"along a": 50, "along b": "over 50", "normal to the ab plane": "over 50"}, "electron_density_of_states_mass_mₑ": 21, "effective_density_of_conduction_states_at_300_K_per_cm3": 2.4e+21, "conduction_bottom_at": "Γ", "distance_to_the_next_conduction_band_of_its_spin_eV": 0.0, "distance_to_the_conduction_bottom_of_the_other_spin_eV": 2.77, "hole_mass_mₑ": 6.9, "hole_masses_by_direction_mₑ": {"at 2° from the normal to the bc plane": 3.4, "at 2° from c": 9.8, "along b": 28}, "hole_density_of_states_mass_mₑ": 6.1, "effective_density_of_valence_states_at_300_K_per_cm3": 3.7e+20, "valence_top_at": "near k = (0, 0.56, 0)", "distance_to_the_next_valence_band_of_its_spin_eV": 0.0, "distance_to_the_valence_top_of_the_other_spin_eV": 0.04}, "ground_state": {"method": "r²SCAN", "program": "dft", "energy_above_hull_meV_per_atom": 0, "magnetic_order": "ferromagnetic", "kind_of_order_is_decided_in_this_method": false}, "notes_on_the_results": {"notes": ["The conduction band comes within 0.02 eV of its bottom at a point near k = (0, 0.56, 0) too.", "Electrons, whose edge lies at Γ: 49.6 mₑ along a, 200 along b and 4000 normal to the ab plane, with a harmonic mean of 120. Their band comes within 0.02 eV of that edge at a point near k = (0, 0.56, 0), where the gap counts as direct. Their density-of-states mass, that of one band with both spins which would hold as many carriers as all their valleys do, is 20.9 mₑ. Two bands of one spin meet at the edge, to within 5 meV. The other spin's edge lies about 2.77 eV higher.", "HSE06 puts the valence top at Γ, so the holes' masses may differ from these.", "The gap of these bands, 0.78 eV, is well under HSE06's, 4.17, so their edges may be other states than the real ones, or have other shapes.", "The remaining notes are on the crystal's structure and ground state.", "The magnetic order is undecided, since the lowest states are too close to rank with confidence."], "on_the_method": {"known_error": "We have no test on magnets or on bands as narrow as its electrons' and holes', whose masses depend strongly on the functional, and whose real carriers often hop as small polarons."}}, "run_times": {"this_property": ["r²SCAN single point with band energies, 7 runs (46 atoms, 75 k-points, spin-polarised): from 88 s (bands at 33 k-points) to 3.9 min (bands at 160 k-points) on 16 vCPUs (AMD EPYC), summing to 20 min.", "BoltzTraP2, band interpolation and Boltzmann transport (46 atoms, 36 bands, 190 irreducible k-points): 7 s on 4 vCPUs (Intel Xeon).", "Together these used 5.3 vCPU-hours."]}}